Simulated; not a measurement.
{"formula": "Y6AuTe3S2", "space_group": "C2/m", "property": "electric field gradients and quadrupole couplings", "method": {"name": "r²SCAN+rVV10", "program": "dft", "known_error": "In our tests on 74 crystals, 83 quadrupole couplings of various elements lay typically 10% from the measured ones, and within 25% four times in five, though small ones can be far off."}, "notes": ["Spin–orbit coupling is left out, which can move the gradients at and beside Au and Te. In our tests it moved some heavy elements' by next to nothing, and Bi's in Bi₂Se₃ by over half."], "caution": "Some of these results are doubtful; see the notes after them.", "structure": {"cell": {"a": 7.184, "b": 12.41, "c": 7.35, "beta": 108.88}, "sites": [["Y", "4i", 0.2624, 0, 0.7818], ["Y", "8j", 0.2396, 0.1673, 0.2181], ["Au", "2a", 0, 0, 0], ["Te", "2d", 0, 0.5, 0.5], ["Te", "4h", 0, 0.1677, 0.5], ["S", "4g", 0, 0.3341, 0]], "relaxed_in": "r²SCAN+rVV10", "starting_structure": "a calculated one from the Alexandria database"}, "values": {"sites": null}, "ground_state": {"method": "r²SCAN+rVV10", "program": "dft", "energy_above_hull_meV_per_atom": 30, "magnetic_order": "none"}, "notes_on_the_results": {"notes": ["The gradients are for atoms at rest. Vzz is the tensor's principal value of largest size, in 10²¹ V/m², and η its asymmetry. C_Q is the size of eQVzz/h, for ¹⁹⁷Au, which has spin 3/2 and Q = +547 mb (Stone, IAEA, INDC(NDS)-0833, 2021). A site's number counts its element's sites in the structure's order. None is given as a value, since a gradient at Au didn't settle.", "The gradient at Au didn't settle, since its Vzz of about −3.97 changes by 1.08 on a coarser mesh of k-points.", "Vzz at other sites: Y1 −4.95, Y2 −5.18, Te1 +6.28, Te2 +5.68, S +0.11.", "At another element's site that isn't called unsure, a coarser mesh of k-points may change the gradient by up to a quarter, or by 0.04 × 10²¹ V/m² where it is small."]}, "run_times": {"this_property": ["r²SCAN+rVV10 single point with electric field gradients, 2 runs (12 atoms, 800 eV cutoff): 45 s (288 k-points) and 69 s (600 k-points) on 16 vCPUs (AMD EPYC)."]}}